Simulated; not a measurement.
{"fragment": "SiH3SiH2", "formula": "Si2H5", "covered_by": "F*, 12 in the cell, or 10.7 a nm²", "face": "Mo(110)", "about": "Part of a network of reactions for the thermal atomic layer deposition of Mo on itself. The slab was cut from the crystal at rev-vdW-DF2's lattice (a = 3.149 Å), and is 6.7 Å thick, with its lowest 50% of atoms held. In rev-vdW-DF2's tests of this slab with Cl, CO and an adatom, a finer k-mesh than the energies' moved an energy of adsorption by up to 0.03 eV (1.5%), a wider cell (where the site was the same) by 0.02 eV (0.8%), and more held layers by 0.02 eV (0.9%), where the percentages are of those energies' mean size. ", "method": "Plane-wave PAW DFT in our DFT code. rev-vdW-DF2 made the structures and vibrations, from starts that learned potentials proposed, and r²SCAN+rVV10, optB88-vdW and RPBE are single points on those structures. optB88-vdW is close kin to rev-vdW-DF2, so their agreement shows little. RPBE has no dispersion, so it binds large fragments too weakly, to the slab and to each other. A star marks what is adsorbed. Energies are electronic, with no zero-point energy unless they say so. PET-MAD ran with D3 dispersion. The slab is Mo64, with its lowest 32 atoms held, in a cell of 1.12 nm² by 25 Å, with a dipole correction. Its k-mesh is 2×2 shifted for structures and 3×3 for energies, which are extrapolated from a Gaussian smearing of 0.2 eV. Each energy had a search for lower electronic states. rev-vdW-DF2's also tested for a magnet, and the other methods have spin only where it found one. In a bond or a structure the slab's atoms are marked (s) and the layer's (l), and z is from the slab's highest atom under the layer alone. Atoms count as bonded within 1.22 times the sum of their covalent radii plus 0.1 Å, and hollows of different stacking aren't told apart. Wavenumbers are with the slab held still, so by the reduced mass the stretch of a bond to one of its atoms is too low, by up to about half where that atom is much the lighter. The layer is held still too, so the stretch of a heavy atom's bond to one of its light atoms can be several times too low. The layer's copies are spectators, and whatever the equation names is added to them. Every structure has that same count, which stay whole on the slab but are arranged anew, and its energy is taken against the layer alone, as its own search arranged it, which needn't be the lowest way. What is added can squeeze the spectators into the rest of a small cell, which can cost more than on a wide face at this coverage. Only a metal atom that is added, bare or in a complex, may bond to spectators, and not if one of its ligands is their like. Any other bond to one counts as another species, and so as another step. Whether such a layer would form, or last at a process's temperature, isn't tested here.", "the_layer_alone_in_rev-vdW-DF2": {"copies_by_their_bonds": {"F to 3 Mo": 8, "F to 2 Mo": 4}}, "known_errors": ["Against 9 binding energies of H, O and small molecules on Ru, Rh and Ir, derived from measurements, the mean absolute error was 0.33 eV (29% of the mean size) in rev-vdW-DF2, 0.49 (43%) in r²SCAN+rVV10, 0.33 (29%) in optB88-vdW and 0.29 (25%) in RPBE. In rev-vdW-DF2, all of them were too strong. RPBE's error is mostly that of NH₃ and two alkanes, which it binds too weakly or not at all. In rev-vdW-DF2, 7 differences between them of over 0.2 eV (0.61 on average) were 25% off, and 100% had the right sign. So rev-vdW-DF2 missed our pass mark (0.2 eV and 25%, with differences under 50% off and 85% right in sign). Trends between faces are barely tested. No measured case had a halogen, a precursor or a large ligand, or was on Mo or a compound.", "That check is of clean faces. Among spectators only two values were checked, water's binding among O on Ru and CO's barrier to burning among O on Rh (with 0.44 of a layer, against the measured 0.5), and the mean absolute error was 0.18 eV (20% of the mean size) in rev-vdW-DF2, 0.33 (37%) in r²SCAN+rVV10, 0.18 (21%) in optB88-vdW and 0.27 (30%) in RPBE. These are too few for a pass.", "A lower arrangement may exist. A fragment that is no step's reactant has seldom had such a start.", "Of 161 random states and tops on covered faces, a search twice as long from another seed found one lower by over 0.1 eV for 29 (18%), by 1.12 eV at most, and only a higher one for 25. It found one for 1 of the 2 that had none.", "In 14 random cases with no spin in the narrower cells, VASP's r²SCAN+rVV10 gave the saddles' heights over their two ends within 0.008 eV of this program's on average (1.0% of their mean size), and 0.04 eV at worst."], "search": "The learned potential PET-MAD relaxed 56 starts, and then 32 changes to the lowest. Some were set aside, as it broke up (19 starts); it bonded to a spectator (3 starts); a spectator rose out of contact with the slab (3 starts). Another learned potential relaxed the lowest again. DFT relaxed 5 of the proposed structures.", "reaction": "2 SiH4(g) → SiH3SiH2* + 1.5 H2(g)", "its_energy_eV": {"covered": {"rev-vdW-DF2": -1.95, "r²SCAN+rVV10": -2.07, "optB88-vdW": -1.76, "RPBE": -1.3, "range": "0.77 eV, 44% of their mean size (0.31 eV without RPBE)", "signs": "agree"}, "clean": {"rev-vdW-DF2": -2.25, "r²SCAN+rVV10": -2.47, "optB88-vdW": -2.1, "RPBE": -1.59}}, "rise_from_the_clean_face_eV": {"rev-vdW-DF2": 0.3, "r²SCAN+rVV10": 0.4, "optB88-vdW": 0.34, "RPBE": 0.29, "range": "0.11 eV, 33% of their mean size (0.10 eV without RPBE)", "signs": "agree"}, "in_rev-vdW-DF2": {"bonded": "Si to 3 Mo; H to 1 Mo (×2)", "bonded_on_the_clean_face": "Si to 3 Mo; H to 1 Mo (×2)", "bonds_to_the_slab_Å": {"Si1–Mo(s)": [2.5, 2.53, 2.64], "H2–Mo(s)": [1.86], "H3–Mo(s)": [1.84]}, "own_bonds_Å": {"Si1–H2": 1.69, "Si1–H3": 1.74, "Si1–Si4": 2.35, "Si4–H5": 1.49, "Si4–H6": 1.49, "Si4–H7": 1.49}, "bader_charge_e": -0.29, "bader_charges_e": {"Si1": 0.37, "H2": -0.52, "H3": -0.48, "Si4": 2.21, "H5": -0.62, "H6": -0.63, "H7": -0.62}, "work_function_eV": {"the_layer_alone": 5.59, "with_it": 5.38}, "wavenumbers_cm-1": "38 62 93 136 206 224 311 425 480 493 504 822 875 904 908 1125 1436 1482 2160 2181 2189", "to_the_nearest_spectators_Å": ["H2–F(l) 2.63", "H3–F(l) 2.64", "H2–F(l) 2.91"], "structure_Å": "Si1 0.00 0.00 1.82; H2 1.55 0.66 1.68; H3 -0.19 -1.72 1.64; Si4 -0.23 0.10 4.15; H5 -1.59 -0.41 4.48; H6 0.82 -0.76 4.78; H7 -0.06 1.52 4.56; Mo(s) -0.59 -1.44 -0.14; Mo(s) -1.45 1.17 -0.05; Mo(s) 1.27 1.02 -0.12; F(l) 3.51 2.42 1.64; F(l) 2.05 -3.09 1.40; F(l) 4.33 -0.18 1.64"}, "run_times": ["a search for a fragment's layers with the learned potential PET-MAD (90 atoms): 5,253 s on 16 vCPUs (AMD EPYC).", "anneals by molecular dynamics, and relaxations with a learned potential, and not DFT (76 atoms): 202 s on one shared H100.", "relaxations with a learned potential, and not DFT, 2 runs (76 to 83 atoms): 2 s each on one shared H100.", "rev-vdW-DF2 relaxation of a slab in our DFT code, 10 runs (76 to 83 atoms): 44 to 486 s each on 16 vCPUs (AMD EPYC, Intel Xeon).", "rev-vdW-DF2 single point on a slab in our DFT code, with a search for lower electronic states, 4 runs (76 to 83 atoms): 30 to 685 s each on 16 vCPUs (AMD EPYC, Intel Xeon).", "a search for a fragment's poses with the learned potential PET-MAD (71 atoms): 104 s on 16 vCPUs (AMD EPYC).", "a search for a fragment's poses among spectators with the learned potential PET-MAD (83 atoms): 315 s on 16 vCPUs (AMD EPYC).", "r²SCAN+rVV10 single point on a slab in our DFT code, with a search for lower electronic states, 2 runs (76 to 83 atoms): 131 to 161 s each on 16 vCPUs (AMD EPYC).", "optB88-vdW single point on a slab in our DFT code, with a search for lower electronic states, 2 runs (76 to 83 atoms): 52 to 53 s each on 16 vCPUs (AMD EPYC).", "RPBE single point on a slab in our DFT code, with a search for lower electronic states, 2 runs (76 to 83 atoms): 45 to 64 s each on 16 vCPUs (AMD EPYC).", "rev-vdW-DF2 force constants of an adsorbate by finite differences in our DFT code, 2 runs (83 atoms): 295 to 425 s each on 16 vCPUs (AMD EPYC)."]}